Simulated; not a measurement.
{"formula": "La5Mo2O12", "space_group": "P1", "property": "lattice thermal conductivity", "of": {"temperature_K": 300}, "method": {"name": "the phonons' Boltzmann equation with three-phonon, four-phonon and isotope scattering but none by spins, and wave-like tunnelling between branches, on forces from r²SCAN+U", "program": "The DFT code, phono3py 4.13 and FourPhonon 1.3, with our own scripts for the force constants", "known_error": "In our test of r²SCAN near 300 K on 44 crystals that are bonded in three dimensions, it lay typically 13% above single crystals' measured values and 50% above polycrystals', and one in ten was off by a factor of 2. None of those was a metal or a magnet, or held hydrogen."}, "notes": ["The crystal is taken as perfectly ordered, and any mixing of its elements on one kind of site, as in a solid solution, would usually lower the conductivity, and greatly if their masses differ widely.", "The conductivity is a mean over directions, for the perfect lattice as it is at 0 K, whether or not that survives to this temperature.", "The force constants were fitted to the forces in 140 randomly displaced supercells, with Born charges found by perturbation theory with PBEsol+U, on the crystal as relaxed in that, with a U of 4.38 eV on Mo.", "The forces are those of the antiferromagnetic state that was calculated, at 0 K. Heat that the spins carry is left out, and so is their scattering of phonons. That scattering would lower the lattice's part, above all where the spins are disordered. In our test at 300 K, MnF₂, MnO and MnTe, and NiO and Fe₂O₃ with a U, came out at 0.7 to 1.4 times their measured conductivities, but Cr₂O₃ at 3.4 times.", "The strongest bonds set the cubic forces' share, which says little of a loosely held atom.", "The carriers' medians are weighted by the heat that each mode carries, and that of the free path needn't be the product of the other two. These medians follow whichever modes still carry the heat, so more scattering can raise them.", "Branches are counted from the lowest at each wavevector.", "The phonons' mesh has 343 wavevectors, and a listed mode's share of the heat is that of all its equivalent wavevectors together. The modes nearest Γ also stand for the longer waves that the mesh misses, so their shares, and those of the lowest frequencies, depend on the mesh.", "Tunnelling between branches is in the conductivity, and is left out of the shares of the heat and of the medians.", "An element's sites are numbered in the order in which the structure lists them.", "The heat capacity and the diffusivity too are the vibrations' alone.", "Wavevectors q are in the reciprocal axes of the conventional cell.", "The remaining notes are on the crystal's structure and ground state.", "The gap in r²SCAN+U may be too narrow, but a U on Mo or W can also open a gap in a crystal that is really a metal.", "r²SCAN+U can choose the wrong magnetic order, or give one to a crystal that really has none.", "With a U, an order of the d orbitals can distort a crystal far more than it really does."], "caution": "Some of these results are doubtful; see the notes after them.", "structure": {"cell": {"a": 6.127, "b": 7.141, "c": 7.823, "alpha": 105.71, "beta": 90.06, "gamma": 115.33}, "sites": [["La", "1a", 0, 0, 0], ["La", "1a", 0.0043, 0.9998, 0.5273], ["La", "1a", 0.3819, 0.7656, 0.7167], ["La", "1a", 0.388, 0.7633, 0.1893], ["La", "1a", 0.6922, 0.3826, 0.8552], ["Mo", "1a", 0.4666, 0.3814, 0.359], ["Mo", "1a", 0.9382, 0.3821, 0.3531], ["O", "1a", 0.1005, 0.6964, 0.9384], ["O", "1a", 0.1214, 0.7045, 0.4385], ["O", "1a", 0.2001, 0.3802, 0.525], ["O", "1a", 0.2096, 0.3842, 0.1835], ["O", "1a", 0.2857, 0.0764, 0.2803], ["O", "1a", 0.2895, 0.0734, 0.7811], ["O", "1a", 0.5914, 0.6868, 0.4321], ["O", "1a", 0.5987, 0.6924, 0.9354], ["O", "1a", 0.6912, 0.3846, 0.541], ["O", "1a", 0.6982, 0.3781, 0.1764], ["O", "1a", 0.7858, 0.0676, 0.7757], ["O", "1a", 0.7995, 0.0592, 0.2827]], "relaxed_in": "r²SCAN+U (U = 2.7 eV on Mo)", "starting_structure": "a calculated one from the Alexandria database"}, "values": {"conductivity_W_per_m_K": 4.2, "conductivity_by_axis_W_per_m_K": {"a": 3.9, "b": 4.6, "c": 4.0}, "principal_conductivities_W_per_m_K": [3.8, 4.1, 4.9], "isotopically_pure_conductivity_W_per_m_K": 4.3, "conductivity_in_100_nm_grains_W_per_m_K": 2.8, "conductivity_by_axis_within_one_100_nm_grain_W_per_m_K": {"a": 2.9, "b": 3.1, "c": 2.4}, "frequency_below_which_heat_is_carried_in_100_nm_grains_cm-1": {"50%": 63, "90%": 160}, "percent_of_heat_by_the_lowest_three_branches_in_100_nm_grains": 68, "lattice_thermal_diffusivity_mm2_per_s": 1.9, "isochoric_heat_capacity_MJ_per_m3_K": 2.19, "heat_carriers": {"median_free_path_nm": 45, "median_speed_km_per_s": 2.8, "median_lifetime_ps": 13, "percent_of_heat_capacity_that_carries_half_the_heat": 0.55}, "frequency_below_which_heat_is_carried_cm-1": {"50%": 51, "90%": 125}, "percent_of_heat_by_frequency_cm-1": {"0 to 20": 4, "20 to 40": 27, "40 to 60": 30, "60 to 80": 17, "80 to 100": 7, "100 to 120": 4, "120 to 140": 3, "140 to 160": 2, "160 to 180": 1, "180 to 200": 1, "over 200": 5}, "percent_of_heat_by_branch": {"1": 24, "2": 29, "3": 26, "4": 3, "5": 4, "6": 1, "7 to 57": 14}, "modes_that_carry_the_most_heat": [{"branch": 3, "at": "q = (0, 0, 1/7)", "equivalent_wavevectors": 2, "frequency_cm-1": 36, "speed_km_per_s": 5.6, "lifetime_ps": 47, "percent_of_heat": 4.7}, {"branch": 3, "at": "q = (0, 1/7, 0)", "equivalent_wavevectors": 2, "frequency_cm-1": 48, "speed_km_per_s": 6.0, "lifetime_ps": 27, "percent_of_heat": 3.6}, {"branch": 3, "at": "q = (0, 1/7, −1/7)", "equivalent_wavevectors": 2, "frequency_cm-1": 51, "speed_km_per_s": 5.8, "lifetime_ps": 26, "percent_of_heat": 3.1}, {"branch": 2, "at": "q = (0, 0, 1/7)", "equivalent_wavevectors": 2, "frequency_cm-1": 19, "speed_km_per_s": 3.0, "lifetime_ps": 85, "percent_of_heat": 2.4}, {"branch": 1, "at": "q = (0, 0, 1/7)", "equivalent_wavevectors": 2, "frequency_cm-1": 17, "speed_km_per_s": 2.7, "lifetime_ps": 84, "percent_of_heat": 2.0}, {"branch": 1, "at": "q = (0, 1/7, 0)", "equivalent_wavevectors": 2, "frequency_cm-1": 22, "speed_km_per_s": 3.0, "lifetime_ps": 56, "percent_of_heat": 1.9}, {"branch": 3, "at": "q = (1/7, 0, 0)", "equivalent_wavevectors": 2, "frequency_cm-1": 47, "speed_km_per_s": 5.3, "lifetime_ps": 15, "percent_of_heat": 1.8}, {"branch": 2, "at": "q = (0, 1/7, 0)", "equivalent_wavevectors": 2, "frequency_cm-1": 24, "speed_km_per_s": 3.0, "lifetime_ps": 48, "percent_of_heat": 1.6}], "heat_capacity_weighted_anharmonic_linewidth_percent_of_frequency": 2.8, "cubic_forces_at_classical_thermal_displacements_percent_of_harmonic": 17, "four_phonon_percent_of_heat_carrying_phonons_scattering": 4, "tunnelling_percent_of_conductivity": 10}, "ground_state": {"method": "r²SCAN+U", "program": "dft", "energy_above_hull_meV_per_atom": 0, "magnetic_order": "antiferromagnetic"}, "notes_on_the_results": {"notes": ["Those differ slightly, which adds to the error of any difference between the runs, and can by itself fail a check.", "The direction of the lowest principal value lies 39° from a.", "The conductivity would be 4% higher without four-phonon scattering, and unchanged in the relaxation-time approximation.", "Our own correction for the longest sound waves, which phono3py's mesh samples poorly, gives 16% of the conductivity.", "The grains' walls are taken to scatter every phonon. The conductivity in grains includes 0.45 W/(m K) of tunnelling, which was calculated again with the walls' scattering added to the modes' widths. The values by axis within one grain include tunnelling.", "Tunnelling isn't calculated again for the mean values without four-phonon scattering and with one isotope of each element, but is held at 0.44 W/(m K).", "By the fitted force constants, the lowest optical mode at Γ is 86 cm⁻¹, moving the atoms mostly along a, with 55% of its kinetic energy on Mo (28% on Mo1 and 27% on Mo2), 30% on La (18% on La5) and 14% on O; and the lowest mode of the waves that double the cell, at q = (0, 0, 1/2), is 56 cm⁻¹, moving the atoms mostly along a, with 42% of its kinetic energy on La (20% on La4 and 11% on La1), 39% on Mo (20% on Mo1 and 19% on Mo2) and 19% on O. A mode can be low because its atoms are heavy, so these shares needn't show which atom is held most loosely.", "A separate calculation of its harmonic spectrum, by frozen waves, found no imaginary mode at its own wavevectors.", "The remaining notes are on the crystal's structure and ground state.", "The crystal's structure is within 0.1 Å of space group C2.", "The crystal's relaxation began in space group C2/m with 19 atoms in the primitive cell, and didn't keep that symmetry.", "A U works against bonds between atoms of Mo or W, and favours moments in their place. In this crystal, atoms of Mo or W have moments, and their polyhedra share edges or faces. Not all such neighbours really bond. But if these do, their moments, their couplings and the gap may be false, and a form with shorter bonds may be more stable. An oxide may also seem much more stable than it is: of 36 with such moments, the U lowered the energy above the hull in 28, and by over 100 meV per atom in 11."]}, "run_times": {"this_property": ["Drawing of randomly displaced supercells: 9 s on 4 vCPUs (Intel Xeon).", "r²SCAN+U single point, 143 runs (spin-polarised): from 78 s (114 atoms, 4 k-points) to 23 min (190 atoms, 4 k-points) on 16 vCPUs (AMD EPYC), summing to 12 h.", "r²SCAN+U single point (190 atoms, 2×2×2 k-mesh, spin-polarised): 26 min on 32 vCPUs (AMD EPYC).", "r²SCAN+U single point (152 atoms, 4 k-points, spin-polarised): 41 min on 16 vCPUs (AMD EPYC).", "r²SCAN+U single point (152 atoms, 4 k-points, spin-polarised): 69 min on 32 vCPUs (Intel Xeon).", "r²SCAN+U single point, with its SCF unconverged (152 atoms, 4 k-points, spin-polarised): 53 min on 16 vCPUs (AMD EPYC).", "PBEsol+U single point, 2 runs (38 atoms, 18 k-points, spin-polarised): 17 to 18 s each on 16 vCPUs (AMD EPYC).", "PBEsol+U search for the lowest filling of the orbitals (38 atoms, 4 k-points, spin-polarised, light settings): 2.6 min on 4 vCPUs (AMD EPYC).", "PBEsol+U relaxation, 2 runs (38 atoms, spin-polarised): 68 s (18 k-points, 12 steps) and 81 s (80 k-points, 2 steps) on 16 vCPUs (AMD EPYC).", "PBEsol+U single point with band energies, 2 runs (38 atoms, 80 k-points, spin-polarised): 2.1 min (bands at 60 k-points) and 3.0 min (bands at 105 k-points) on 16 vCPUs (AMD EPYC).", "PBEsol+U DFPT permittivity and Born charges with their ground state (38 atoms, 32 k-points, further k-points of its own for the field's response, spin-polarised): 2.3 min on 16 vCPUs (AMD EPYC).", "phono3py and FourPhonon, phonon Boltzmann transport with three-phonon scattering and randomly sampled four-phonon processes, after a fit of force constants to given forces (19 atoms, 343 three-phonon q-points): 39 min on 32 vCPUs (AMD EPYC).", "Together these used 294 vCPU-hours."]}}